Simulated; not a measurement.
{"formula": "Ba8GaN2", "space_group": "C2/m", "property": "electric field gradients and quadrupole couplings", "method": {"name": "r²SCAN+rVV10", "program": "dft", "known_error": "In our tests on 74 crystals, none a known magnet or with a U, 83 quadrupole couplings lay typically 10% from the measured ones, but small ones can be far off, and in four salts with nearly degenerate d orbitals Fe's Mössbauer splittings were mostly 1.6 to 3 times too large."}, "notes": ["The gradients are for atoms at rest. Vzz is the tensor's principal value of largest size. A coupling is the size of eQVzz/h, for the isotope's tabulated quadrupole moment Q (Stone, IAEA, INDC(NDS)-0833, 2021). A site's number counts its element's sites in the structure's order.", "The gradients are those of the magnetic state, whose order, uneven filling of the orbitals or slight distortion can give a site a gradient or an asymmetry that the structure's symmetry forbids. Where it makes a site's atoms differ, the largest is given. An NQR line leaves out the hyperfine field of that order, which would split it."], "caution": "Some of these results are doubtful; see the notes after them.", "values": {"sites": {"Ba1": {"Vzz_1e21_V_per_m2": -14.7, "asymmetry": 0.29, "isotope": "137Ba", "quadrupole_coupling_size_MHz": 84.0, "highest_NQR_line_MHz": 42.6}, "Ba2": {"Vzz_1e21_V_per_m2": -14.0, "asymmetry": 0.22, "isotope": "137Ba", "quadrupole_coupling_size_MHz": 79.8, "highest_NQR_line_MHz": 40.2}, "Ba3": {"Vzz_1e21_V_per_m2": -14.7, "asymmetry": 0.65, "isotope": "137Ba", "quadrupole_coupling_size_MHz": 83.6, "highest_NQR_line_MHz": 44.6}, "Ga": {"Vzz_1e21_V_per_m2": 2.35, "asymmetry": 0.21, "Vzz_axis": "towards a neighbouring Ba", "isotope": "69Ga", "quadrupole_coupling_size_MHz": 9.7, "highest_NQR_line_MHz": 4.89}, "N": {"Vzz_1e21_V_per_m2": -0.42, "asymmetry": 0.72, "isotope": "14N", "quadrupole_coupling_size_MHz": 0.206, "highest_NQR_line_MHz": 0.191}}}, "structure": {"cell": {"a": 15.927, "b": 10.151, "c": 7.028, "beta": 94.64}, "sites": [["Ba", "4i", 0.1813, 0, 0.2751], ["Ba", "4i", 0.3386, 0, 0.7608], ["Ba", "8j", 0.1111, 0.1976, 0.7346], ["Ga", "2a", 0, 0, 0], ["N", "4i", 0.192, 0, 0.6329]], "relaxed_in": "r²SCAN+rVV10", "starting_structure": "a calculated one from the Alexandria database"}, "ground_state": {"method": "r²SCAN+rVV10", "program": "dft", "energy_above_hull_meV_per_atom": 86, "magnetic_order": "antiferromagnetic"}, "notes_on_the_results": {"notes": ["By Löwdin's projections, Ga's p orbital along the axis of Vzz holds 0.74 electrons, and the two across it 0.80 each on average. These counts move charge from anions to cations, so they compare only between sites with like neighbours, and to about 0.03 electron. In our tests an imbalance of under 0.2 electron followed the gradient poorly.", "At Ba1, Ba2, Ba3 and N, a coarser mesh of k-points may change the gradient by up to a quarter, or by 0.04 × 10²¹ V/m² where it is small.", "The remaining notes are on the crystal's structure and ground state.", "DFT often gives a metal weak moments that the real one lacks, so this one's may not be real."]}, "run_times": {"this_property": ["r²SCAN+rVV10 single point with electric field gradients, 2 runs (22 atoms, spin-polarised): 3.4 min (96 k-points) and 4.2 min (192 k-points) on 16 vCPUs (AMD EPYC).", "r²SCAN+rVV10 single point (22 atoms, 96 k-points, spin-polarised): 3.0 min on 16 vCPUs (AMD EPYC).", "Together these used 2.8 vCPU-hours."]}}